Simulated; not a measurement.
{"fragment": "W(OH)Cl4", "formula": "WHOCl4", "face": "tetragonal WSi₂(112)", "about": "Part of a network of reactions for the thermal atomic layer deposition of WSi2 on itself. The slab was cut from the crystal at rev-vdW-DF2's lattice (a = 3.226, c = 7.858 Å), and is 8.4 Å thick, with its lowest 57% of atoms held and Si outermost. In rev-vdW-DF2 it had the lowest surface energy of 19 endings of 9 low-index faces that aren't polar, each in its smallest cell, at chemical potentials midway between those of the film's equilibria with its two neighbouring solids. In rev-vdW-DF2's tests of this slab with Cl, CO and an adatom, a finer k-mesh than the energies' moved an energy of adsorption by up to 0.005 eV (0.3%), a wider cell (where the site was the same) by 0.04 eV (2.4%), and more held layers by 0.09 eV (5.5%), where the percentages are of those energies' mean size. Its outer atoms shift off their symmetric places, in patterns that lie within 0.02 eV a cell of one another. The film is taken to be this form of the crystal, though it may grow in another, or be amorphous.", "method": "Plane-wave PAW DFT. rev-vdW-DF2 made the structures and vibrations, from starts that learned potentials proposed, and r²SCAN+rVV10, optB88-vdW and RPBE are single points on those structures. optB88-vdW is close kin to rev-vdW-DF2, so their agreement shows little, and RPBE has no dispersion, so it binds large fragments too weakly. A star marks what is adsorbed. Each fragment is alone in its cell on a clean face, where a film that grows is crowded and rough. Energies are electronic, with no zero-point energy unless they say so. The slab is W24Si60, with its lowest 48 atoms held, in a cell of 1.24 nm² by 25 Å, with a dipole correction. Its k-mesh is 2×2 shifted for structures and 3×3 for energies, which are extrapolated from a Gaussian smearing of 0.2 eV. Each energy had a search for lower electronic states. rev-vdW-DF2's also tested for a magnet, and the other methods have spin only where it found one. Free molecules and solids were relaxed in rev-vdW-DF2 too, in cells and meshes of their own, and each method has one cutoff for them and the slab. Atoms count as bonded within 1.22 times the sum of their covalent radii plus 0.1 Å, and hollows of different stacking aren't told apart. Wavenumbers are with the slab held still, so by the reduced mass the stretch of a bond to one of its atoms is too low, by up to about half where that atom is much the lighter.", "search": "The learned potential PET-MAD relaxed 112 starts, which were made by docking it at random sites. It then tried 96 changes to the lowest. Another learned potential relaxed 144 more starts. DFT relaxed 5 of the proposed structures.", "known_errors": ["Against 9 binding energies of H, O and small molecules on Ru, Rh and Ir, derived from measurements, the mean absolute error was 0.33 eV (29% of the mean size) in rev-vdW-DF2, 0.49 (43%) in r²SCAN+rVV10, 0.33 (29%) in optB88-vdW and 0.29 (25%) in RPBE. In rev-vdW-DF2, all of them were too strong. RPBE's error is mostly that of NH₃ and two alkanes, which it binds too weakly or not at all. In rev-vdW-DF2, 7 differences between them of over 0.2 eV (0.61 on average) were 25% off, and 100% had the right sign. So rev-vdW-DF2 missed our pass mark (0.2 eV and 25%, with differences under 50% off and 85% right in sign). Trends between faces are barely tested. No measured case had a halogen, a precursor or a large ligand, or was on Mo or a compound.", "In all 26 whole reactions that were checked against tabulated enthalpies (of metal halides, carbonyls and RuO₄), all four methods put the way from the gaseous precursor to the film too far uphill, by a mean 1.6 to 1.9 eV a molecule (47% to 57% of the mean size). Their spread doesn't show this error, and how it's shared among the steps is unknown.", "A random 75 early fragments were searched again, about three times as hard and from another seed. In rev-vdW-DF2 that found a state over 0.1 eV lower (3% of a mean formation energy) in 6 of them, by at most 0.8 eV. The larger ones among them had had about 50 to 65 starts on PET-MAD, where later ones have 112."], "first_starts_that_became_something_else_on_PET-MAD": {"W(OH)Cl3* + Cl*": 15, "W(OH)Cl2* + 2 Cl*": 12, "W(OH)Cl* + 3 Cl*": 6, "WCl2* + OH* + 2 Cl*": 2, "others": 4}, "formation_energy_eV": {"reaction": "W(solid) + 4 HCl(g) + H2O(g) → W(OH)Cl4* + 2.5 H2(g)", "rev-vdW-DF2": -3.72, "r²SCAN+rVV10": -4.1, "optB88-vdW": -4.12, "RPBE": -1.9, "range": "2.22 eV, 64% of their mean size (0.40 eV without RPBE)", "signs": "agree"}, "in_rev-vdW-DF2": {"bonded": "W to 2 Si and 1 W; Cl to 1 Si (×3); O to 1 Si", "bonds_to_the_slab_Å": {"W1–Si(s)": [2.46, 2.62], "W1–W(s)": [3.16], "Cl2–Si(s)": [2.31], "Cl4–Si(s)": [2.19], "Cl5–Si(s)": [2.51], "O6–Si(s)": [1.76]}, "own_bonds_Å": {"W1–Cl2": 2.46, "W1–Cl3": 2.41, "W1–Cl4": 2.68, "W1–Cl5": 2.47, "W1–O6": 2.16, "O6–H7": 0.98}, "bader_charge_e": -1.81, "bader_charges_e": {"W1": 1.3, "Cl2": -0.59, "Cl3": -0.55, "Cl4": -0.67, "Cl5": -0.53, "O6": -1.36, "H7": 0.6}, "work_function_eV": {"clean": 4.63, "with_it": 5.16}, "d_band_centre_of_the_bonded_atoms_when_clean_eV": -0.31, "moment_of_the_cell_μB": 0.73, "largest_move_of_a_slab_atom_Å": 1.09, "poses_and_their_eV_above_it_on_the_structures_mesh": [["W to 2 Si and 1 W; Cl to 1 Si (×3); O to 1 Si", 0.0], ["W to 2 Si and 1 W; Cl to 1 Si (×2); O to 1 Si", 0.02], ["W to 2 Si and 1 W; Cl to 1 Si (×3); O to 1 Si", 0.11], ["W to 2 Si and 1 W; Cl to 1 Si (×3); O to 1 Si", 0.18]], "structure_Å": "W1 0.00 0.00 1.63; Cl2 2.34 -0.22 2.33; Cl3 -0.48 -0.12 3.99; Cl4 -0.46 -2.59 2.13; Cl5 -0.20 2.42 2.12; O6 -2.16 -0.07 1.66; H7 -2.44 -0.35 2.56; W(s) 0.43 -1.31 -1.21; Si(s) -0.50 1.04 -0.53; Si(s) 2.10 0.30 0.10; Si(s) -0.84 -3.08 0.02; Si(s) -1.06 3.48 0.02; Si(s) -3.20 0.06 0.26"}, "doubts": ["Some of these results are doubtful; see the notes after them."], "notes_on_the_results": {"doubts": ["It moves an atom of the slab by 1.09 Å, so it doesn't simply lie on the face as that was cut.", "In DFT 1 of its 5 starts didn't stay whole, and the lowest of those became W(OH)Cl* + 3 Cl*, so this minimum may be a high and short-lived one, whose energy is no guide to how strongly the face binds it."]}, "run_times": ["a search for a fragment's poses with the learned potential PET-MAD (91 atoms): 908 s on 16 vCPUs (AMD EPYC).", "relaxations with a learned potential, and not DFT (91 atoms): 23 s on one shared H100.", "rev-vdW-DF2 relaxation of a slab, 6 runs (84 to 91 atoms): 26 to 267 s each on 16 vCPUs (AMD EPYC).", "rev-vdW-DF2 single point on a slab, with a search for lower electronic states, 4 runs (84 to 91 atoms): 16 to 536 s each on 16 vCPUs (AMD EPYC).", "r²SCAN+rVV10 single point on a slab, with a search for lower electronic states, 2 runs (84 to 91 atoms): 82 to 414 s each on 16 vCPUs (AMD EPYC).", "optB88-vdW single point on a slab, with a search for lower electronic states, 2 runs (84 to 91 atoms): 29 to 218 s each on 16 vCPUs (AMD EPYC).", "RPBE single point on a slab, with a search for lower electronic states, 2 runs (84 to 91 atoms): 19 to 212 s each on 16 vCPUs (AMD EPYC).", "rev-vdW-DF2 force constants of an adsorbate by finite differences in the DFT code, 2 runs (91 atoms): 540 to 577 s each on 16 vCPUs (AMD EPYC)."]}